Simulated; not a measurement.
{"subject": "a clean grain boundary", "material": "Ir (fcc)", "boundary": "Σ57 (227)[1-10] symmetric tilt boundary", "method": "Plane-wave PAW DFT in our DFT code, at 0 K, without vibrations or spin–orbit coupling. The cell is a periodic bicrystal of 126 atoms, with two equivalent boundaries about 16 Å apart. r²SCAN relaxed its atoms (to 0.01 eV/Å, from a shaken start in place of the program's test for saddles) and its third vector, with the other two held at r²SCAN's bulk lattice. The boundary's energy is the bicrystal's excess over the perfect crystal, on the same k-points in the plane. The work of separation is the energy to part one boundary into two faces in the same repeat, so it has no plastic work and no larger reconstruction. The faces are as the cut leaves them, and may keep part of the boundary. r²SCAN relaxed the faces on a coarser mesh, and their energy is on the bicrystal's. The values in PBEsol and RPBE are single points on r²SCAN's structures, scaled evenly to each method's own bulk volume. The bicrystal's mesh has 64 k-points, a Gaussian smearing of 0.15 eV is extrapolated to none, and the smooth cutoff's middle is 570 eV in r²SCAN, 450 eV in PBEsol and 450 eV in RPBE. The search for lower electronic states was on for these energies.", "search": "Potentials only proposed the structures. 12,331 trials, many with annealing, varied the grains' slide and the boundary's number of atoms, in one coincidence cell alone. Most ran on the learned potential NEP89, and the learned potential PET-MAD ranked the best. The first two searches, which were independent, ended on the same energy. r²SCAN relaxed 3 candidates, and this is the lowest that ended soundly, or the simplest within 0.003 J/m² plus 0.7% of it. The cut is the weakest that the potential found among 87 flat and wavy ones, with the two weakest compared in r²SCAN.", "lab_check": "This sort missed its lab check, of clean boundaries in metals. The median of three of our higher-energy boundaries stood for a polycrystal. The energies were measured hot, and ours are at 0 K. Works of separation are unchecked.", "our_tests": "These are of samples from all our crystals. Of 62 boundaries searched again, about three times as long and from other seeds, 4 fell by 3 to 5% in energy and no other by over 1%. In 30, grains 1.7 times as thick changed the energy by 1.3% on average (at most 6.5%), and the excess volume by 0.03 Å (10% of its mean). Relaxing 13 again, with no symmetry and the program's own tolerances and test for saddles, left 12 within 0.5%, while one grain of the other transformed. On six, VASP's r²SCAN was within 3% of our DFT code's in the work of separation, and in the energy within 4%, or 0.003 J/m² for a twin of 0.02.", "geometry": {"relation": "The upper grain is the lower one turned by 180° about the boundary's normal.", "disorientation_deg": 44.0, "lower_grain's_directions": {"x": "[1-10]", "y": "[77-4]"}, "r²SCAN_lattice_constants_A": [3.845, 3.845, 3.845], "in_series": ["symmetric tilt about [1-10], at 44.0° (the tilt angle, which is 0° on (001))"]}, "boundary_energy_J_m2": {"r²SCAN": 1.423, "PBEsol": 1.503, "RPBE": 1.284}, "work_of_separation_J_m2": {"r²SCAN": 5.16, "PBEsol": 5.56, "RPBE": 4.26}, "agreement": "The methods agree on the sign of the boundary's energy, and span 15% of r²SCAN's value. The methods agree on the sign of the work of separation, and span 25% of r²SCAN's value.", "r²SCAN_form": {"about": "A bond joins atoms within 3.28 Å. An atom is disturbed if its nearest shells, of twelve or more atoms, lie, as a root mean square, over a tenth of the shortest bond from their places in either grain. A hole's radius is the distance from its middle to the nearest nucleus. Counts are for one boundary.", "excess_volume_A3_per_A2": 0.2, "repeat_in_coincidence_cells": 1, "repeat's_area_A2": 55.8, "the_boundary's_plane_is": "a glide plane", "disturbed_atoms_per_nm2": 46.6, "net_bonds_missing_per_nm2": 14.3, "bonds_cut_in_separation_per_nm2": 55.5, "shortest_distances_A": {"bicrystal": {"Ir–Ir": 2.56}, "bulk": {"Ir–Ir": 2.72}}, "roomiest_hole's_radius_A": {"bicrystal": 2.14, "bulk": 1.92}}, "r²SCAN_sites": {"about": "The 12 most disturbed of the boundary's unlike sites, and then the bulk's.", "columns": ["element", "height_over_the_boundary_A", "in_each_repeat", "bonds", "shortest_bond_A", "mean_bond_A", "voronoi_volume_A3", "bader_charge_e"], "rows": [["Ir", 0.33, 2, 11, 2.58, 2.74, 15.2, 0.0], ["Ir", 2.17, 2, 11, 2.56, 2.69, 14.4, 0.0], ["Ir", 1.03, 2, 11, 2.63, 2.72, 15.0, 0.03], ["Ir", 2.12, 2, 12, 2.65, 2.75, 14.8, -0.01], ["Ir", 3.34, 2, 11, 2.72, 2.76, 15.6, 0.02], ["Ir", 0.78, 2, 12, 2.63, 2.71, 14.1, 0.0], ["Ir", 1.78, 2, 12, 2.67, 2.71, 14.1, -0.04], ["Ir", 3.46, 2, 12, 2.68, 2.7, 13.9, -0.02], ["Ir", 0.51, 2, 12, 2.67, 2.72, 14.2, -0.01], ["Ir", 4.73, 2, 11, 2.56, 2.69, 14.4, -0.01], ["Ir", 3.06, 2, 11, 2.65, 2.71, 14.8, 0.0], ["Ir", 0.16, 2, 11, 2.58, 2.67, 13.9, -0.03], ["Ir", "bulk", null, 12, 2.72, 2.72, 14.2, 0.0]]}, "r²SCAN_other_forms": [{"repeat_in_coincidence_cells": 1, "boundary_energy_J_m2": 1.446, "excess_volume_A3_per_A2": 0.24}, {"repeat_in_coincidence_cells": 1, "boundary_energy_J_m2": 1.45, "excess_volume_A3_per_A2": 0.26}], "r²SCAN_structure": {"about": "The relaxed bicrystal, in Cartesian Å. One boundary lies at z = 16.24, and the other at about 0.", "cell": [[2.719, 0.0, 0.0], [0.0, 20.527, 0.0], [0.0, 0.0, 32.484]], "atoms": ["Ir 1.36 10.95 0.16", "Ir 0.00 2.82 0.33", "Ir 0.00 6.54 0.51", "Ir 1.36 18.76 0.78", "Ir 1.36 14.91 1.03", "Ir 0.00 9.09 1.49", "Ir 1.36 4.63 1.78", "Ir 0.00 0.21 2.12", "Ir 0.00 16.85 2.17", "Ir 0.00 11.82 2.33", "Ir 1.36 7.18 2.78", "Ir 0.00 2.70 3.06", "Ir 0.00 14.36 3.34", "Ir 1.36 18.81 3.46", "Ir 1.36 9.81 3.69", "Ir 0.00 5.24 4.08", "Ir 1.36 0.80 4.38", "Ir 1.36 12.37 4.62", "Ir 0.00 16.87 4.73", "Ir 0.00 7.84 5.01", "Ir 1.36 3.29 5.36", "Ir 0.00 19.37 5.71", "Ir 1.36 14.84 5.75", "Ir 0.00 10.37 5.97", "Ir 1.36 5.84 6.33", "Ir 0.00 1.34 6.67", "Ir 1.36 17.39 6.97", "Ir 0.00 12.87 6.98", "Ir 1.36 8.38 7.29", "Ir 0.00 3.86 7.63", "Ir 1.36 19.90 7.98", "Ir 0.00 15.39 8.12", "Ir 1.36 10.89 8.26", "Ir 0.00 6.40 8.61", "Ir 1.36 1.88 8.95", "Ir 0.00 17.92 9.26", "Ir 1.36 13.40 9.27", "Ir 0.00 8.93 9.57", "Ir 1.36 4.42 9.91", "Ir 0.00 20.42 10.28", "Ir 1.36 15.95 10.49", "Ir 0.00 11.42 10.53", "Ir 1.36 6.97 10.89", "Ir 0.00 2.42 11.23", "Ir 0.00 13.92 11.51", "Ir 1.36 18.42 11.62", "Ir 1.36 9.46 11.86", "Ir 0.00 5.02 12.16", "Ir 1.36 0.46 12.55", "Ir 1.36 11.98 12.78", "Ir 0.00 16.43 12.90", "Ir 0.00 7.56 13.19", "Ir 1.36 3.09 13.46", "Ir 0.00 18.97 13.91", "Ir 0.00 13.94 14.07", "Ir 0.00 10.05 14.12", "Ir 1.36 5.63 14.46", "Ir 0.00 1.17 14.75", "Ir 1.36 15.88 15.21", "Ir 1.36 12.03 15.46", "Ir 0.00 3.72 15.73", "Ir 0.00 7.44 15.92", "Ir 1.36 19.84 16.08", "Ir 1.36 9.58 16.40", "Ir 0.00 17.71 16.57", "Ir 0.00 13.98 16.75", "Ir 1.36 1.77 17.03", "Ir 1.36 5.62 17.28", "Ir 0.00 11.44 17.73", "Ir 1.36 15.89 18.02", "Ir 0.00 20.31 18.36", "Ir 0.00 3.68 18.41", "Ir 0.00 8.71 18.57", "Ir 1.36 13.35 19.03", "Ir 0.00 17.83 19.30", "Ir 0.00 6.17 19.58", "Ir 1.36 1.72 19.70", "Ir 1.36 10.72 19.93", "Ir 0.00 15.28 20.32", "Ir 1.36 19.72 20.63", "Ir 1.36 8.15 20.86", "Ir 0.00 3.66 20.98", "Ir 0.00 12.69 21.25", "Ir 1.36 17.23 21.60", "Ir 0.00 1.16 21.95", "Ir 1.36 5.69 21.99", "Ir 0.00 10.15 22.21", "Ir 1.36 14.68 22.57", "Ir 0.00 19.19 22.92", "Ir 1.36 3.14 23.21", "Ir 0.00 7.66 23.22", "Ir 1.36 12.14 23.53", "Ir 0.00 16.67 23.87", "Ir 1.36 0.63 24.23", "Ir 0.00 5.13 24.36", "Ir 1.36 9.63 24.50", "Ir 0.00 14.12 24.85", "Ir 1.36 18.65 25.20", "Ir 0.00 2.60 25.50", "Ir 1.36 7.12 25.51", "Ir 0.00 11.60 25.81", "Ir 1.36 16.11 26.15", "Ir 0.00 0.11 26.52", "Ir 1.36 4.57 26.74", "Ir 0.00 9.11 26.77", "Ir 1.36 13.56 27.13", "Ir 0.00 18.10 27.48", "Ir 0.00 6.60 27.75", "Ir 1.36 2.11 27.86", "Ir 1.36 11.07 28.10", "Ir 0.00 15.51 28.41", "Ir 1.36 20.07 28.79", "Ir 1.36 8.54 29.02", "Ir 0.00 4.09 29.14", "Ir 0.00 12.96 29.43", "Ir 1.36 17.44 29.70", "Ir 0.00 1.55 30.16", "Ir 0.00 6.58 30.31", "Ir 0.00 10.48 30.36", "Ir 1.36 14.90 30.70", "Ir 0.00 19.35 30.99", "Ir 1.36 4.64 31.45", "Ir 1.36 8.50 31.70", "Ir 0.00 16.81 31.97", "Ir 0.00 13.08 32.16", "Ir 1.36 0.68 32.33"]}, "run_times": ["search for the boundary's low forms, on the learned potential NEP89 (in LAMMPS) and the learned potential PET-MAD, 4 runs: 1,427 to 1,927 s each on 16 vCPUs (AMD EPYC, Intel Xeon).", "r²SCAN relaxation of the bulk, in our DFT code (1 atoms): 14 s on 16 vCPUs (AMD EPYC).", "r²SCAN relaxation of one form of the boundary, with single points of it and of the perfect crystal, in our DFT code, 2 runs (126 atoms): 697 to 997 s each on 16 vCPUs (AMD EPYC).", "r²SCAN relaxation of one form of the boundary, with single points of it and of the perfect crystal, in our DFT code (130 atoms): 430 s on 32 vCPUs (AMD EPYC).", "r²SCAN single points of the bicrystal and the perfect crystal, in our DFT code, 3 runs (64 to 130 atoms): 1,209 to 2,685 s each on 32 vCPUs (AMD EPYC, Intel Xeon).", "search for the weakest cut, on the learned potential PET-MAD (126 atoms): 150 s on 16 vCPUs (AMD EPYC).", "r²SCAN relaxation and single point of the cleaved cell, in our DFT code, 2 runs (126 atoms): 1,434 to 1,834 s each on 32 vCPUs (AMD EPYC).", "PBEsol relaxation of the bulk, in our DFT code (1 atoms): 16 s on 16 vCPUs (AMD EPYC).", "PBEsol single points of the bicrystal and the perfect crystal, in our DFT code (126 atoms): 745 s on 16 vCPUs (AMD EPYC).", "PBEsol single point of the cleaved cell, in our DFT code (126 atoms): 620 s on 32 vCPUs (AMD EPYC).", "RPBE relaxation of the bulk, in our DFT code (1 atoms): 12 s on 16 vCPUs (AMD EPYC).", "RPBE single points of the bicrystal and the perfect crystal, in our DFT code (126 atoms): 958 s on 16 vCPUs (AMD EPYC).", "RPBE single point of the cleaved cell, in our DFT code (126 atoms): 656 s on 32 vCPUs (AMD EPYC).", "r²SCAN single points of the bicrystal and the perfect crystal, in our DFT code, in which at least one calculation stopped for want of memory: 991 s on 32 vCPUs (AMD EPYC)."]}